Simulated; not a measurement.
{"formula": "SnTe", "space_group": "Pnma", "property": "point defect", "of": {"defect": "Sn on Te's site"}, "method": {"name": "r²SCAN+rVV10 supercell at one k-point, searched from several starting structures in PBEsol, corrected for its size, and set against HSE06's band edges", "program": "VASP 6.6.1, with our DFT code for the band edges and the permittivity, and pydefect 0.10.1 for the correction", "known_error": "This sort of defect wasn't checked systematically, but donors' levels deeper than 0.1 eV were 0.4 eV from measured ones on average, and anion vacancies' 0.6 eV; formation energies were 0.5 eV off for Schottky and Frenkel pairs, nearly all in halides, and a like calculation of neutral oxygen vacancies was 0.8 eV off."}, "notes": ["Charges from +2 to −2 were calculated, in a supercell of 48 atoms whose images lie 9.5 Å apart. There, at one mean-value k-point, away from Γ, VASP relaxed 17 defect structures with PBEsol, and then, with r²SCAN+rVV10, the best at each charge that the defect held. A relaxation stops, often at its first step in the second functional, once it is predicted to gain under 4 meV more in the first or 8 meV in the second, and that gain is counted. One that runs out of steps may have up to 50 meV left. The size correction (after Kumagai and Oba) uses a static permittivity of 26 to 54 by axis."], "caution": "Some of these results are doubtful; see the notes after them.", "structure": {"cell": {"a": 12.256, "b": 4.429, "c": 4.748}, "sites": [["Sn", "4c", 0.12, 0.25, 0.0922], ["Te", "4c", 0.358, 0.25, 0.0112]], "relaxed_in": "r²SCAN+rVV10", "starting_structure": "a calculated one from the Open Quantum Materials Database"}, "values": {"host_band_gap_eV": 0.47, "stable_charges": [0, -1, -2], "transition_levels": [{"charges": "0/-1", "above_valence_band_eV": 0.25, "below_conduction_band_eV": 0.22}, {"charges": "-1/-2", "above_valence_band_eV": 0.35, "below_conduction_band_eV": 0.12}], "formation_energy_with_fermi_level_at_valence_band_top_eV": {"+2": 1.61, "+1": 1.37, "0": 1.25, "-1": 1.5, "-2": 1.85}, "formation_energy_with_fermi_level_in_mid_gap_eV": 1.25, "growth_for_these_energies": {"favours_the_defect": "most", "chemical_potentials_from_elements_at_0_K_eV": {"Sn": 0.0, "Te": -0.54}, "in_equilibrium_with": ["elemental Sn"]}, "opposite_growth": {"chemical_potentials_from_elements_at_0_K_eV": {"Sn": -0.36, "Te": -0.18}, "in_equilibrium_with": ["solid Sn₄Te₅ (structure by analogy)"], "adds_to_formation_energy_eV": 0.73}, "unpaired_electrons": {"0": 0, "-1": 1, "-2": 0}, "capture_of_a_carrier": {"charge_before": -1, "captures": "hole", "zero_phonon_line_eV": 0.25, "relaxation_energy_eV": 0.15, "mean_phonon_energy_meV": 9, "huang_rhys_factor": 17.8, "classical_barrier_to_nonradiative_capture_eV": 0.01, "emission_peak_if_radiative_eV": null, "emission_width_at_300_K_eV": null}}, "ground_state": {"method": "r²SCAN+rVV10", "program": "our DFT code", "energy_above_hull_meV_per_atom": 13, "magnetic_order": "none"}, "notes_on_the_results": {"notes": ["Aligned by the mean electrostatic potential, HSE06's valence-band top lies 0.11 eV below r²SCAN+rVV10's, and its conduction-band bottom 0.08 eV above r²SCAN+rVV10's, whose gap is 0.27 eV with the supercell's settings. These values leave out spin–orbit coupling, which narrows the ground state's gap by 0.08 eV. Unless it is said below, a deep level stays put while those edges move, so its depth changes by that edge's shift.", "No positive state was found to be stable in the gap (though the crossing (+1/0) lies only 0.12 eV inside the valence band).", "At a charge of −2, it has 6 Sn at 2.90 to 3.34 Å, where Te had 5 Sn at 2.94 to 3.55 Å. At a charge of −1, with one unpaired electron and 44% of the atoms' spin on two Sn, it has 5 Sn at 2.92 to 3.27 Å, where Te had 5 Sn at 2.94 to 3.55 Å. At a charge of 0, it has 4 Sn at 2.92 to 3.46 Å and 1 Te at 3.19 Å, where Te had 5 Sn at 2.94 to 3.55 Å (of which 1 Sn is now 3.81 Å away), and lies 0.4 Å off the site, and one Sn atom has moved 0.7 Å off its site.", "At a charge of +2 it or the atoms near it can rearrange, but the best such structure that was found misses being stable by 0.36 eV where it comes nearest: it has 4 Sn at 2.95 to 3.48 Å and 1 Te at 3.07 Å, where Te had 5 Sn at 2.94 to 3.55 Å (of which 1 Sn is now 4.14 Å away), and lies 0.5 Å off the site, and one Sn atom has moved 1.0 Å off its site.", "At a charge of −1 the defect can capture a hole from the valence-band top, which frees 0.25 eV. The atoms then move, by 11.7 amu^½ Å in mass-weighted distance, and give 0.15 eV to phonons, so the emission peaks at 0.09 eV. Of that relaxation, 0.03 eV is the correction for the cell's size, mostly for the ions' polarisation beyond it. The motion and its forces are only those within the cell. By the forces that set off that motion, the phonons' mean energy is 9 meV, and so the Huang–Rhys factor is 18. That makes the band 0.08 eV wide at half its height in the cold, and 0.21 eV at 300 K. The two states' parabolas cross 0.01 eV up, which is the classical barrier to capture without light. Any error in HSE06's gap passes into these energies. Stiff modes rule the phonons' mean energy, so the Huang–Rhys factor is a lower bound. By these energies so much of what the capture frees goes to phonons that it would hardly give light, so its peak and width are only for information. In our tests in GaN, this method's emission peaks were 0.15 to 0.9 eV too low.", "That near the conduction-band bottom, and at so high a charge, (−1/−2) may not lie in the gap at all, given the error of the correction for the cell's size.", "At a charge of +1, where it isn't stable, the last carriers may be the band's own, which only so small a cell holds near the defect. The charge −1 is stable by only 0.05 eV, which is within this method's error, so it may not be stable at all. Only the nearest neighbours are listed, so longer bonds may be left out.", "The remaining notes are on the crystal's structure and ground state.", "The crystal lies 13 meV per atom above another structure of this formula, a measured one (COD 4031692) in space group Fm-3m.", "In r²SCAN+rVV10, a gap as narrow as this crystal's is often half the real one, or less."]}, "run_times": {"this_property": ["Our DFT code, r²SCAN single point, 2 runs (8 atoms): 8 s (40 k-points) and 15 s (168 k-points) on 4 vCPUs (AMD EPYC).", "Our DFT code, r²SCAN single point with band energies (8 atoms, 100 k-points, bands at 121 k-points): 8 s on 16 vCPUs (AMD EPYC).", "Our DFT code, r²SCAN single point with band energies, 4 runs (8 atoms): from 10 s (72 k-points, bands at 4 k-points) to 14 s (100 k-points, bands at 10 k-points) on 4 vCPUs, summing to 48 s.", "Our DFT code, HSE06 single point with band energies (8 atoms, 72 k-points, bands at 8 k-points): 3.0 min on 16 vCPUs (AMD EPYC).", "Our DFT code, r²SCAN DFPT Γ-point phonons, permittivity and Born charges with their ground state (8 atoms, 168 k-points, further k-points of its own for the field's response): 1.7 min on 16 vCPUs (AMD EPYC).", "pydefect, finite-size charge corrections, 19 runs: 2 to 5 s each on 4 vCPUs, summing to 52 s.", "Its runs, timed or not, include those on the perfect crystal, and any on an element, but not those behind its hull of competing phases."]}}